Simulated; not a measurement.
{"formula": "Rb4La3NpSe8", "space_group": "R-3m", "property": "relaxed structure and formation energy", "method": {"name": "r²SCAN+rVV10", "program": "dft", "known_error": "On compounds of Pa to Cm in our tests, with or without rVV10, it missed over 50 measured formation enthalpies by 0.07 to 0.08 eV per atom and 147 volumes by 2.2% on average."}, "notes": ["A learned potential took the relaxation's first steps, and DFT finished it. No distortion of lower symmetry was looked for, except any that an order of spins or orbitals brings, so the crystal may be unstable against one.", "The values with spin–orbit coupling rest on a further run, with no atom moved and the spins started along c. All the others leave it out. With Pa to Cm we haven't tested the coupling's effect on the formation energy against measurement, and it can differ much between functionals and between programs.", "The hull is built from a list of measured and predicted phases of these elements, in the same method. Most of those were relaxed by a learned potential and then loosely by DFT, which in a few left the potential's cell as it was.", "In our tests the cohesive energies of Th to Cm missed by up to 1 eV per atom.", "A label such as Rb1 counts that element's sites, in the structure's order.", "The formation energy is relative to bcc Rb, double hcp La, α-Np and trigonal Se.", "Our list of phases has no other structure of this formula, so none was compared.", "A partly filled 5f shell has several states in r²SCAN, and a calculation can end in one that is up to 0.1 eV per atom above the lowest, with another gap and another ranking of the magnetic orders.", "The moments on neptunium are the spins alone, without the orbital moment, which opposes the spin and is usually as large or larger. The real moments on neptunium, and their order, may be quite different, or they may vanish.", "Neptunium has no stable isotope, so this crystal is radioactive.", "With spin–orbit coupling a gap in r²SCAN+rVV10 is usually too narrow, so it needn't be nearer the real one than the gap without.", "r²SCAN+rVV10 can choose the wrong magnetic order, or give one to a crystal that really has none."], "caution": "Some of these results are doubtful; see the notes after them.", "structure": {"cell": {"a": 8.83, "c": 23.628}, "sites": [["Rb", "3a", 0, 0, 0], ["Rb", "9e", 0.5, 0, 0], ["La", "9d", 0.5, 0, 0.5], ["Np", "3b", 0, 0, 0.5], ["Se", "6c", 0, 0, 0.2353], ["Se", "18h", 0.1643, 0.8357, 0.5677]], "relaxed_in": "r²SCAN+rVV10", "before_relaxation": {"source": "a calculated one from the Alexandria database", "space_group": "R-3m", "cell": {"a": 8.89, "c": 23.967}, "sites": [["Rb", "3a", 0, 0, 0], ["Rb", "9e", 0.5, 0, 0], ["La", "9d", 0.5, 0, 0.5], ["Np", "3b", 0, 0, 0.5], ["Se", "6c", 0, 0, 0.2342], ["Se", "18h", 0.1633, 0.8367, 0.5664]]}}, "values": {"formation_energy_eV_per_atom": -2.013, "energy_above_hull_meV_per_atom": 1, "cohesive_energy_eV_per_atom": 4.67, "band_gap_eV": 1.25, "density_g_per_cm3": 5.08, "volume_Å3_per_atom": 33.24, "magnetic_order": "ferromagnetic", "kind_of_order_is_decided_in_this_method": false, "net_moment_μB_per_formula_unit": 4.0, "formation_energy_with_spin_orbit_eV_per_atom": -2.0, "band_gap_with_spin_orbit_eV": 1.01, "dimensions_of_bonding": 3, "is_polar": false, "nearest_neighbours_Å": {"Np–Se": 2.98, "La–Se": 3.02, "Rb–Se": 3.44}, "neighbours": {"Rb1": "6 Se at 3.49 Å [RbSe₆ octahedron, angles 80 to 100°]", "Rb2": "6 Se (2 at 3.44 and 4 at 3.45 Å) [RbSe₆ octahedron, angles 78 to 102°]", "La": "6 Se at 3.02 Å [LaSe₆ octahedron, angles 85 to 95°]", "Np": "6 Se at 2.98 Å [NpSe₆ octahedron, angles 86 to 94°]", "Se1": "3 La at 3.02 Å and 3 Rb at 3.44 Å", "Se2": "1 Np at 2.98 Å, 2 La at 3.02 Å and 3 Rb (2 at 3.45 and 1 at 3.49 Å)"}, "lowest_mixture_of_other_formulas": [{"formula": "RbLaSe2", "space_group": "R-3m", "share_of_atoms": 0.75, "formation_energy_eV_per_atom": -2.088, "structure_is_from": "the Materials Project"}, {"formula": "RbNpSe2", "space_group": "R-3m", "share_of_atoms": 0.25, "formation_energy_eV_per_atom": -1.794, "structure_is_from": "Alexandria"}], "energy_above_that_mixture_meV_per_atom": 1}, "notes_on_the_results": {"notes": ["Another state ties with parallel spins, which are shown by convention.", "Through its 6 Se, La shares edges with 4 La and 2 Np. Through its 6 Se, Np shares edges with 6 La. That count leaves out Rb.", "The magnetic order is undecided, since the lowest states are too close to rank with confidence.", "The gap depends on the order: in r²SCAN+rVV10 and on the same k-points, another state, with opposed spins and no net moment, has a gap that is 0.09 eV wider.", "Whether the band gap is direct is left open, since the calculated cell is nearly 4 copies of a smaller one, whose bands it folds together. r²SCAN puts the filled 5f levels of neptunium too high and the empty ones too low, so the real gap may be much wider than r²SCAN's."]}, "run_times": {"relaxation_and_ground_state": ["The learned potential PET-OMat, first guess at the structure, which DFT may not use (16 atoms): 12 s on 4 vCPUs (Intel Xeon).", "r²SCAN+rVV10 single point, 4 runs (16 atoms, spin-polarised): from 70 s (25 k-points, light settings) to 1.8 min (25 k-points) on 4 vCPUs (Intel Xeon), summing to 6.0 min.", "r²SCAN+rVV10 single point, 8 runs (spin-polarised): from 29 s (32 atoms, 16 k-points, light settings) to 16 min (64 atoms, 16 k-points, light settings) on 16 vCPUs (Intel Xeon), summing to 25 min.", "r²SCAN+rVV10 single point (64 atoms, 64 k-points, spin-polarised): 70 min on 32 vCPUs (Intel Xeon).", "r²SCAN+rVV10 relaxation (16 atoms, 25 k-points, spin-polarised, 6 steps): 2.1 min on 16 vCPUs (Intel Xeon).", "r²SCAN+rVV10 single point with band energies, 3 runs (16 atoms, spin-polarised): from 47 s (16 k-points, bands at 9 k-points) to 1.9 min (256 k-points, bands at 28 k-points) on 16 vCPUs (Intel Xeon), summing to 4.4 min.", "r²SCAN+rVV10+SOC single point with band energies, 2 runs (16 atoms, 16 k-points): 3.4 min (bands at 9 k-points) and 13 min (with a search for the band edges over many further k-points) on 16 vCPUs (Intel Xeon).", "Together these used 51 vCPU-hours."]}}